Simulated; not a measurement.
{"formula": "Ba2CuAsP", "space_group": "Cmc2_1", "property": "plasma frequency and Fermi velocity", "method": {"name": "r²SCAN+rVV10", "program": "The DFT code and BoltzTraP2 26.3.1", "known_error": "In our tests on 28 metals, its plasma frequencies missed the measured ones by 13% in the median and were mostly too high, most of all in the magnets Fe and FeSn, at 1.7 and 2.6 times the measured."}, "notes": ["BoltzTraP2 interpolated the bands from 382 irreducible k-points. The sums over the Fermi surface are at 300 K, without spin–orbit coupling. The plasma frequency is Drude's, unscreened. All electrons are taken to have one mean free path λ, which isn't calculated. Correlations that make electrons heavier are left out."], "caution": "The crystal's structure or ground state is in some doubt; see the notes after the results.", "values": {"plasma_frequency_eV": 2.04, "rms_fermi_velocity_1e5_m_per_s": 3.02, "resistivity_times_mean_free_path_1e-16_ohm_m2": 38.9, "lowest_plasma_frequency_eV": 0.65, "highest_plasma_frequency_eV": 3.29, "resistivity_times_mean_free_path_along_best_axis_1e-16_ohm_m2": 16.6, "resistivity_times_mean_free_path_along_worst_axis_1e-16_ohm_m2": 222}, "structure": {"cell": {"a": 4.093, "b": 17.841, "c": 7.988}, "sites": [["Ba", "4a", 0, 0.0204, 0], ["Ba", "4a", 0, 0.2503, 0.3946], ["Cu", "4a", 0, 0.3754, 0.0807], ["As", "4a", 0, 0.3939, 0.7845], ["P", "4a", 0, 0.1397, 0.7054]], "relaxed_in": "r²SCAN+rVV10", "starting_structure": "a calculated one from the Open Quantum Materials Database"}, "ground_state": {"method": "r²SCAN+rVV10", "program": "dft", "energy_above_hull_meV_per_atom": 112, "magnetic_order": "none"}, "notes_on_the_results": {"notes": ["The plasma frequency is 3.29 eV along a, 1.12 along c and 0.65 along b, with a root mean square of 2.04. On their own k-mesh, these sums have 0.51 states per eV and atom at the Fermi level.", "The resistivity times λ is 16.6 × 10⁻¹⁶ Ω m² along a, 81.5 along c and 222 along b, with a harmonic mean of 38.9.", "The remaining notes are on the crystal's structure and ground state.", "The crystal's relaxation moved far from the starting structure."]}, "run_times": {"this_property": ["r²SCAN+rVV10 single point with band energies, 5 runs (10 atoms, 200 k-points): from 16 s (bands at 64 k-points) to 48 s (bands at 320 k-points) on 16 vCPUs (Intel Xeon), summing to 2.5 min.", "BoltzTraP2, band interpolation and Boltzmann transport, 3 runs (10 atoms, 5 bands): from 2 s (64 irreducible k-points) to 3 s (382 irreducible k-points) on 4 vCPUs (AMD EPYC), summing to 7 s.", "Together these used 41 vCPU-minutes."]}}